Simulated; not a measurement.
{"formula": "NbN", "space_group": "P6_3/mmc", "property": "orbital make-up of the electronic states", "method": {"name": "r²SCAN, with Löwdin's projections of the states", "program": "our DFT code", "known_error": "In our tests on 61 crystals, our DFT code and VASP agreed within 0.05 eV on a centre and 1 point on a share nine times in ten, but another choice of orbitals often changes a share by 10 to 60% of itself, and typically moves a centre by 0.1 eV, or by 0.3 for an early metal's d and 0.7 for a metal's p."}, "notes": ["Our DFT code projects the states on free atoms' orbitals, made orthogonal by Löwdin's method, and our own script averages over energy, so counts and shares are approximate.", "A shell's centre is the mean energy of the middle 80% of its filled states, over all its element's atoms, and its marks are the means around their 10% and 90% points. Its count includes its share of the bonds, so a formally empty shell has one too.", "What a shell has below the lowest energy that is counted, as in the 2s bands of N, O and F, is left out, so its count can be short.", "Energies are from the Fermi level, and states are counted down to −12 eV. A shell may have gaps between its marks, so its centre is a mean and needn't be a level. Weight in a distant band can pull a mark far out, and the centre too.", "Densities of states are of both spins, and are converged to about 5%, except beside narrow peaks and in dips. Those at the Fermi level are averaged over about 0.1 eV, so beside a steep edge they take in its tail.", "The rest of the states lies in shells that aren't named, such as most elements' outer s, or in no orbital, as between the atoms. Most metals' empty p shells aren't projected on, so their neighbours' counts and shares take in part of that weight.", "The remaining notes are on the crystal's structure and ground state.", "A crystal with this formula and space group has been made, but this one began from another, predicted structure, and needn't have the same arrangement of atoms."], "values": {"filled_shells": {"Nb 4d": {"electrons_per_atom": 3.5, "centre_eV": -3.82, "lower_mark_eV": -7.2, "upper_mark_eV": -0.7}, "N 2p": {"electrons_per_atom": 4.1, "centre_eV": -5.48, "lower_mark_eV": -7.3, "upper_mark_eV": -3.5}}, "states_at_the_fermi_level_per_eV_per_atom": 0.13, "mean_states_per_eV_per_atom_in_ranges_from_the_fermi_level": {"−1.5 to 0 eV": 0.34, "−0.3 to 0 eV": 0.16, "0 to 0.3 eV": 0.11, "0 to 1.5 eV": 0.18}, "shares_at_the_fermi_level_percent": {"Nb 4d": 78, "N 2p": 16, "the rest": 6}, "states_at_the_fermi_level_per_eV_per_atom_of_its_element": {"Nb 4d": 0.2, "N 2p": 0.042}}, "structure": {"cell": {"a": 2.964, "c": 11.308}, "sites": [["Nb", "4f", "1/3", "2/3", 0.1236], ["N", "2a", 0, 0, 0], ["N", "2b", 0, 0, 0.25]], "relaxed_in": "r²SCAN", "starting_structure": "a calculated one from the Open Quantum Materials Database"}, "ground_state": {"method": "r²SCAN", "program": "our DFT code", "energy_above_hull_meV_per_atom": 0, "magnetic_order": "none"}, "notes_on_the_results": {"notes": ["Within 1.5 eV of the Fermi level the density of states, per eV and atom and averaged over about 0.1 eV, is highest (0.57) at the upper end of that range. Within 1.5 eV of the Fermi level it is lowest (0.085) at +0.55 eV."]}, "run_times": {"this_property": ["Our DFT code, r²SCAN single point with density of states (8 atoms, 784 k-points, 3,750-point k-mesh for the density of states): 67 s on 4 vCPUs (Intel Xeon)."]}}